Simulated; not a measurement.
{"formula": "FePTe", "space_group": "P2_1/c", "property": "band gap under pressure", "method": {"name": "r²SCAN, from cells of slightly less and more volume with the shape and atoms relaxed, at 0 K", "program": "dft", "known_error": "In our tests of r²SCAN on nine mostly stiff crystals without moments, the gap's dE/d ln V was on average 1.0 eV from the measured one and its dE/dP 7 meV per GPa, though a soft crystal's error per GPa can be many times that."}, "notes": ["The slopes leave out spin–orbit coupling, which can change them."], "caution": "The crystal's structure or ground state is in some doubt; see the notes after the results.", "values": {"gap_slope_with_pressure_meV_per_GPa": 15.2, "gap_slope_with_log_volume_eV": -1.96, "least_direct_gap_slope_with_log_volume_eV": -1.43, "hydrostatic_bulk_modulus_GPa": 129}, "structure": {"cell": {"a": 6.048, "b": 5.938, "c": 6.032, "beta": 113.32}, "sites": [["Fe", "4e", 0.2956, 0.0172, 0.2959], ["P", "4e", 0.361, 0.1459, 0.6624], ["Te", "4e", 0.1563, 0.6246, 0.3602]], "relaxed_in": "r²SCAN", "starting_structure": "a guess, made by putting other elements into a known structure and scaling its cell"}, "ground_state": {"method": "r²SCAN", "program": "dft", "energy_above_hull_meV_per_atom": 74, "band_gap_eV": 1.04, "band_gap_with_spin_orbit_eV": 1.02, "magnetic_order": "none"}, "notes_on_the_results": {"notes": ["With 2% less and more volume (steps of 0.02 in ln V), and the shape and atoms relaxed, the pressure changes by +2.71 and −2.45 GPa, which is a bulk modulus of 129 GPa. Each 1% of volume changes a by 0.35%, b by 0.30% and c by 0.29%, and the angles too.", "The r²SCAN gap changes by +40 meV when squeezed and by −38 meV when stretched, so dE/d ln V is −1.96 eV and dE/dP is 15.2 meV per GPa.", "The least direct gap changes by +29 meV when squeezed and by −28 meV when stretched, so its dE/d ln V is −1.43 eV and its dE/dP is 11.1 meV per GPa.", "The remaining notes are on the crystal's structure and ground state.", "The crystal's relaxation moved far from the starting structure.", "Without spin–orbit coupling, a narrow gap in r²SCAN of a compound of Sb, Te, Hg or Tl can be too wide as well as too narrow."]}, "run_times": {"this_property": ["r²SCAN relaxation in a fixed cell, 7 runs (12 atoms, 192 k-points): from 11 s (3 steps) to 22 s (5 steps) on 16 vCPUs (AMD EPYC), summing to 1.7 min.", "r²SCAN single point with band energies, 3 runs (12 atoms, 48 k-points): from 14 s (bands at 53 k-points) to 15 s (bands at 54 k-points) on 4 vCPUs (AMD EPYC), summing to 43 s.", "Together these used 30 vCPU-minutes."]}}